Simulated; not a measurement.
{"formula": "LaNi2B2C", "space_group": "I4/mmm", "property": "Raman spectrum", "method": {"name": "harmonic modes at Γ, from force constants by perturbation theory in r²SCAN", "program": "The DFT code, with our own scripts for the modes and their symmetries", "known_error": "In our tests on 8 metals, half of 23 measured Raman lines were met within 2.1%, but three were 13 to 15% off."}, "notes": ["Only a few kinds of bond are examined in naming a mode's motion, so it may also stretch others.", "The lines' areas aren't calculated.", "The k-points can move a metal's low modes far: in our tests a denser mesh raised one by half in one metal, and made a large imaginary one real in another."], "caution": "Some of these results are doubtful; see the notes after them.", "values": {"lines_allowed_by_symmetry": 4, "strongest_line_cm-1": null, "strongest_line_percent_of_area": null, "strongest_line_efficiency_1e-9_per_cm_per_sr": null, "total_efficiency_1e-9_per_cm_per_sr": null, "lines": [{"frequency_cm-1": 190, "symmetry": "B1g", "kinetic_energy_and_motion": "Ni 100%"}, {"frequency_cm-1": 209, "symmetry": "Eg", "kinetic_energy_and_motion": "Ni 98%"}, {"frequency_cm-1": 456, "symmetry": "Eg", "kinetic_energy_and_motion": "B 98%; turns B₂C groups"}, {"frequency_cm-1": 845, "symmetry": "A1g", "kinetic_energy_and_motion": "B 100%; stretches B–C symmetrically"}], "optical_modes_by_where_symmetry_allows_them": {"Raman": "A1g + B1g + 2Eg", "infrared": "3A2u + 3Eu"}}, "structure": {"cell": {"a": 3.779, "c": 9.775}, "sites": [["La", "2a", 0, 0, 0], ["Ni", "4d", 0, 0.5, 0.25], ["B", "4e", 0, 0, 0.3475], ["C", "2b", 0, 0, 0.5]], "relaxed_in": "r²SCAN", "starting_structure": "a calculated one from the Materials Project"}, "ground_state": {"method": "r²SCAN", "program": "dft", "energy_above_hull_meV_per_atom": 3, "magnetic_order": "none"}, "notes_on_the_results": {"notes": ["In r²SCAN the crystal has no gap, so any laser would be in resonance.", "A separate calculation of its harmonic spectrum, by frozen waves, found no imaginary mode at its own wavevectors."]}, "run_times": {"this_property": ["r²SCAN DFPT Γ-point phonons with their ground state (6 atoms, 1,600 k-points): 4.2 min on 16 vCPUs (Intel Xeon)."]}}